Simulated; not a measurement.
{"formula": "Zn3(BO3)2", "space_group": "P-1", "property": "effective masses", "method": {"name": "r²SCAN without spin–orbit coupling or phonons, as the bare bands' conductivity masses, averaged over each edge's carriers at 300 K", "program": "The DFT code and BoltzTraP2 26.3.1", "known_error": "We have no test on bands as narrow as its holes', whose masses depend strongly on the functional, and whose real carriers often hop as small polarons, while in our tests the electrons' masses of 12 semiconductors were 8% off HSE06's."}, "notes": ["A carrier's mass is the harmonic mean over directions.", "The distance to the next band is the least at one k-point, among the states within 0.1 eV of the edge.", "Coordinates of k are in the reciprocal axes of the conventional cell.", "The remaining notes are on the crystal's structure and ground state.", "The gap in r²SCAN is typically 20 to 30% too narrow, by our tests."], "caution": "Some of these results are doubtful; see the notes after them.", "values": {"electron_mass_mₑ": 0.46, "electron_masses_by_direction_mₑ": {"at 12° from [10−1]": 0.45, "across that direction": 0.46}, "electron_density_of_states_mass_mₑ": 0.45, "effective_density_of_conduction_states_at_300_K_per_cm3": 7.6e+18, "conduction_bottom_at": "Γ", "distance_to_the_next_conduction_band_eV": 1.68, "hole_mass_mₑ": 3.6, "hole_masses_by_direction_mₑ": {"at 10° from [01−1]": 2.3, "at 22° from the normal to the bc plane": 3.1, "at 15° from [111]": 14}, "hole_density_of_states_mass_mₑ": 6.6, "effective_density_of_valence_states_at_300_K_per_cm3": 4.3e+20, "valence_top_at": "near k = (0.38, 0.49, −0.32)", "distance_to_the_next_valence_band_eV": 0.05}, "structure": {"cell": {"a": 6.292, "b": 8.234, "c": 10.016, "alpha": 90.16, "beta": 90.25, "gamma": 73.27}, "sites": [["Zn", "2i", 0.0151, 0.2885, 0.4186], ["Zn", "2i", 0.1083, 0.0665, 0.1566], ["Zn", "2i", 0.2227, 0.1054, 0.6767], ["Zn", "2i", 0.2498, 0.4006, 0.076], ["Zn", "2i", 0.4389, 0.7171, 0.1782], ["Zn", "2i", 0.4806, 0.7221, 0.6605], ["B", "2i", 0.1572, 0.577, 0.326], ["B", "2i", 0.1829, 0.5867, 0.8247], ["B", "2i", 0.3391, 0.9006, 0.9164], ["B", "2i", 0.3354, 0.9324, 0.4131], ["O", "2i", 0.0031, 0.3081, 0.1156], ["O", "2i", 0.0257, 0.7162, 0.3915], ["O", "2i", 0.1691, 0.0088, 0.8442], ["O", "2i", 0.1813, 0.0631, 0.3497], ["O", "2i", 0.2199, 0.5932, 0.1966], ["O", "2i", 0.2288, 0.4225, 0.3894], ["O", "2i", 0.2401, 0.6161, 0.6965], ["O", "2i", 0.3053, 0.4478, 0.8945], ["O", "2i", 0.3296, 0.9042, 0.0535], ["O", "2i", 0.3273, 0.9138, 0.5495], ["O", "2i", 0.4903, 0.2136, 0.1488], ["O", "2i", 0.498, 0.1787, 0.6597]], "relaxed_in": "r²SCAN", "starting_structure": "a calculated one from the Materials Project"}, "ground_state": {"method": "r²SCAN", "program": "dft", "energy_above_hull_meV_per_atom": 25, "magnetic_order": "none"}, "notes_on_the_results": {"notes": ["HSE06 puts the valence top at zone-boundary point k = (0.5, 0, 0), so the holes' masses may differ from these."]}, "run_times": {"this_property": ["r²SCAN single point with band energies, 6 runs (44 atoms, 24 k-points): from 10 s (bands at 1 k-point) to 69 s (bands at 320 k-points) on 16 vCPUs (AMD EPYC), summing to 4.5 min.", "BoltzTraP2, band interpolation and Boltzmann transport (44 atoms, 6 bands, 593 irreducible k-points): 10 s on 4 vCPUs (AMD EPYC).", "Together these used 73 vCPU-minutes."]}}